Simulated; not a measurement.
{"formula": "KNdSiS4", "space_group": "P2_1", "property": "electric field gradients and quadrupole couplings", "method": {"name": "r²SCAN+rVV10", "program": "our DFT code", "known_error": "In our tests on 74 crystals, 83 quadrupole couplings of various elements lay typically 10% from the measured ones, and within 25% four times in five, though small ones can be far off."}, "notes": ["The gradients are for atoms at rest. Vzz is the tensor's principal value of largest size. A coupling is the size of eQVzz/h, for the isotope's tabulated quadrupole moment Q (Stone, IAEA, INDC(NDS)-0833, 2021). A site's number counts its element's sites in the structure's order.", "Any hyperfine field from the 4f moments of Nd is left out.", "The remaining notes are on the crystal's structure and ground state.", "Nd is calculated as trivalent, with its 4f electrons held in the core, so their moment and levels are left out. Its PAW file is pslibrary's, regenerated with an added f projector that was set by agreement with VASP.", "The gap in r²SCAN+rVV10 is usually too narrow, but the 4f levels that are left out, above all Pr's and Tb's, can really lie inside a wide gap, and make the real one narrower still."], "caution": "Some of these results are doubtful; see the notes after them.", "structure": {"cell": {"a": 6.491, "b": 6.612, "c": 8.554, "beta": 107.76}, "sites": [["K", "2a", 0.2244, 0, 0.433], ["Nd", "2a", 0.2708, 0.0147, 0.9488], ["Si", "2a", 0.2849, 0.487, 0.1857], ["S", "2a", 0.0904, 0.4865, 0.3411], ["S", "2a", 0.0971, 0.4497, 0.9353], ["S", "2a", 0.4817, 0.7502, 0.2187], ["S", "2a", 0.4829, 0.75, 0.7674]], "relaxed_in": "r²SCAN+rVV10", "starting_structure": "a calculated one from the Open Quantum Materials Database"}, "values": {"sites": {"K": {"Vzz_1e21_V_per_m2": 0.85, "asymmetry": 0.39, "Vzz_axis": "at 57° to its shortest bond (to S)", "isotope": "39K", "quadrupole_coupling_size_MHz": 1.24, "highest_NQR_line_MHz": 0.635}, "Nd": {"Vzz_1e21_V_per_m2": null}, "Si": {"Vzz_1e21_V_per_m2": -1.19, "asymmetry": 0.39}, "S1": {"Vzz_1e21_V_per_m2": 10.0, "asymmetry": 0.24, "isotope": "33S", "quadrupole_coupling_size_MHz": 16.8, "highest_NQR_line_MHz": 8.47}, "S2": {"Vzz_1e21_V_per_m2": 8.35, "asymmetry": 0.28, "isotope": "33S", "quadrupole_coupling_size_MHz": 14.0, "highest_NQR_line_MHz": 7.1}, "S3": {"Vzz_1e21_V_per_m2": 8.33, "asymmetry": 0.07, "isotope": "33S", "quadrupole_coupling_size_MHz": 14.0, "highest_NQR_line_MHz": 7.0}, "S4": {"Vzz_1e21_V_per_m2": 8.06, "asymmetry": 0.15, "isotope": "33S", "quadrupole_coupling_size_MHz": 13.5, "highest_NQR_line_MHz": 6.79}}}, "ground_state": {"method": "r²SCAN+rVV10", "program": "our DFT code", "energy_above_hull_meV_per_atom": 0, "magnetic_order_without_4f_moments": "none"}, "notes_on_the_results": {"notes": ["In 10²¹ V/m², Vzz comes out as −7.75 (asymmetry 0.84) at Nd. That isn't given as a value, since the 4f electrons are frozen as a round shell, which leaves out their own gradient.", "Where the asymmetry is near 1, Vzz's sign and axis say little."]}, "run_times": {"this_property": ["Our DFT code, r²SCAN+rVV10 single point with electric field gradients (14 atoms, 120 k-points): 12 s on 16 vCPUs (AMD EPYC)."]}}